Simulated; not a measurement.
{"formula": "BeCl2", "space_group": "Ibam", "property": "Seebeck coefficient against doping and temperature", "of": {"carriers": "holes"}, "method": {"name": "Boltzmann equation at a constant relaxation time, on r²SCAN's bands with spin–orbit coupling and without rVV10", "program": "The DFT code and BoltzTraP2 26.3.1", "known_error": "In our only tests with gaps over 1 eV in r²SCAN, on three oxides and TiCoSb, whose gaps reach 2.2 eV, it fell short of all 14 measured coefficients, typically by a third."}, "notes": ["BoltzTraP2 interpolated the bands from 167 k-points that symmetry leaves distinct, and misses further points near the edges by about 1 meV.", "Each mass is that of one parabolic band with as many holes and the same conductivity or Seebeck coefficient.", "The values without an axis are for grains of all orientations side by side.", "While one sign of carrier conducts, the coefficient depends on how the relaxation time changes with energy, and not on its length. The second set of values has scattering in proportion to the density of states, which in doped crystals missed measurements by more, nearly always falling short, and sometimes had the wrong sign.", "Doping only moves the Fermi level in the static crystal's bands, which is crude at 10²¹ per cm³. Phonon drag and polarons are left out, and whether the crystal can be so doped or so heated isn't calculated.", "The remaining notes are on the crystal's structure and ground state.", "A real form can lie above another if it is made at high pressure or temperature. DFT can also misrank two forms, as r²SCAN puts rutile above anatase, and hcp Co above bcc.", "The gap of a halide in r²SCAN+rVV10 is typically 25 to 35% too narrow, by our tests."], "caution": "Some of these results are doubtful; see the notes after them.", "values": {"net_doping_per_cm3": [1e+18, 1e+19, 1e+20, 1e+21], "seebeck_coefficient_microvolt_per_K": {"300 K": [711, 512, 315, 126], "600 K": [778, 579, 381, 186], "900 K": [816, 618, 419, 223]}, "seebeck_coefficient_with_scattering_by_density_of_states_microvolt_per_K": {"300 K": [684, 486, 292, 114], "600 K": [751, 553, 354, 157], "900 K": [783, 584, 386, 187]}, "seebeck_coefficient_by_axis_microvolt_per_K": {"a": {"300 K": [708, 510, 312, 123], "600 K": [770, 572, 374, 177], "900 K": [806, 607, 409, 212]}, "b": {"300 K": [682, 484, 290, 140], "600 K": [837, 639, 443, 265], "900 K": [900, 702, 504, 309]}, "c": {"300 K": [716, 518, 320, 128], "600 K": [779, 581, 383, 186], "900 K": [814, 616, 418, 220]}}, "conductivity_over_relaxation_time_1e18_per_ohm_m_s": {"300 K": [0.0077, 0.077, 0.77, 7.3], "600 K": [0.0069, 0.069, 0.69, 6.6], "900 K": [0.0059, 0.059, 0.59, 5.6]}, "conductivity_over_relaxation_time_by_axis_1e18_per_ohm_m_s": {"a": {"300 K": [0.011, 0.11, 1.1, 11], "600 K": [0.0098, 0.098, 0.97, 9.2], "900 K": [0.008, 0.08, 0.8, 7.5]}, "b": {"300 K": [0.00091, 0.009, 0.086, 0.69], "600 K": [0.0009, 0.009, 0.09, 0.94], "900 K": [0.0011, 0.011, 0.11, 1.2]}, "c": {"300 K": [0.011, 0.11, 1.1, 11], "600 K": [0.01, 0.1, 1.0, 9.8], "900 K": [0.0086, 0.086, 0.86, 8.2]}}, "fermi_level_below_the_valence_band_top_eV": {"300 K": [-0.15, -0.09, -0.03, 0.05], "600 K": [-0.36, -0.24, -0.12, 0.02], "900 K": [-0.58, -0.4, -0.22, -0.03]}, "conductivity_mass_in_electron_masses": {"300 K": [3.7, 3.7, 3.7, 3.9], "600 K": [4.1, 4.1, 4.1, 4.2], "900 K": [4.8, 4.8, 4.8, 5.0]}, "seebeck_mass_in_electron_masses": {"300 K": [5.4, 5.4, 5.3, 4.8], "600 K": [4.5, 4.5, 4.5, 4.2], "900 K": [4.0, 4.0, 4.0, 3.9]}, "highest_power_factor_over_relaxation_time_1e10_W_per_m_K2_s": {"300 K": 12, "600 K": 23, "900 K": 28}, "doping_at_that_power_factor_per_cm3": {"300 K": 6e+20, "600 K": 1e+21, "900 K": 1e+21}, "seebeck_coefficient_at_that_power_factor_microvolt_per_K": {"300 K": 165, "600 K": 186, "900 K": 223}, "gap_of_these_bands_eV": 7.03}, "structure": {"cell": {"a": 5.155, "b": 9.693, "c": 5.204}, "sites": [["Be", "4a", 0, 0, 0.25], ["Cl", "8j", 0.2129, 0.1135, 0]], "relaxed_in": "r²SCAN+rVV10", "starting_structure": "a measured one from the Crystallography Open Database"}, "ground_state": {"method": "r²SCAN+rVV10", "program": "dft", "energy_above_hull_meV_per_atom": 16, "magnetic_order": "none"}, "notes_on_the_results": {"notes": ["The bands have a gap of 7.03 eV, against a gap of 7.03 eV without spin–orbit coupling.", "Within 0.3 eV of their top, the valence bands have maxima at a point near k = (0.54, 0.01, 0) (2 valleys), at a point near k = (0, 0.01, 0.49) (2 valleys, 0.20 eV lower) and at Γ (one valley, 0.29 eV lower). Here k is in the reciprocal axes of the conventional cell. Valleys with a barrier of under 15 meV between them count as one.", "The highest power factor is sought among the dopings of 10¹⁷ to 10²¹ per cm³ that give the coefficient the carriers' own sign, and leave the Fermi level within 0.5 eV of the gap. At 600 and 900 K it is still rising at one of those limits.", "The remaining notes are on the crystal's structure and ground state.", "The crystal lies 16 meV per atom above another structure of this formula, a measured one (COD 1526854) in space group I4_1/acd."]}, "run_times": {"this_property": ["r²SCAN single point, 2 runs (6 atoms): 5 s (75 k-points) and 6 s (300 k-points) on 4 vCPUs (AMD EPYC).", "r²SCAN single point with band energies, 2 runs (6 atoms, 75 k-points): 5 s (bands at 11 k-points) and 6 s (bands at 96 k-points) on 4 vCPUs (AMD EPYC).", "r²SCAN+SOC single point with band energies, 2 runs (6 atoms, 75 k-points): 9 s (bands at 58 k-points) and 9 s (bands at 124 k-points) on 16 vCPUs (AMD EPYC).", "r²SCAN+SOC single point with band energies (6 atoms, 75 k-points, bands at 25 k-points): 10 s on 4 vCPUs (AMD EPYC).", "BoltzTraP2, band interpolation and Boltzmann transport (6 atoms, 9 bands, 167 irreducible k-points): 7 s on 4 vCPUs (AMD EPYC).", "BoltzTraP2, band interpolation and search for valleys (6 atoms, 9 bands, 167 irreducible k-points): 3 s on 4 vCPUs (AMD EPYC).", "Together these used 7.6 vCPU-minutes."]}}